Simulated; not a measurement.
{"material": "amorphous As₃₅Se₆₅", "family": "selector and phase-change alloys", "design": {"base": "Se", "second": "As", "second_percent": 35, "third": null, "third_percent": 0, "fourth": null, "fourth_percent": 0}, "nominal_atomic_percent": {"As": 35.0, "Se": 65.0}, "method": "A learned potential (a NEP) cooled 6 melts of about 99 atoms (starting temperature 1200 K) at 0.7 K/ps, under 0.3 GPa, and another, PET-MAD, annealed them. r²SCAN+rVV10 then relaxed each glass's atoms and volume at 0 K. The melts were cooled under a load, which was chosen to bring six trial glasses near their measured densities. So fast a quench leaves more disorder than a real glass has, and the composition may really crystallise or unmix. VASP then calculated the cells in r²SCAN+rVV10 at one k-point, without spin. A cell counts as relaxed if no force is over 0.15 eV/Å. A learned potential proposes how the ions follow a strain or a field, and directions in which it slides are pinned. That can leave one cell's modulus a fifth too high. The moduli are Voigt's averages, an upper bound. Neighbours are counted within 0.4 Å of the sum of their covalent radii but not across four-membered rings, and their means are over the atoms. The mean bond length averages each kind of bond's median. The formation energy is from the elements' crystals and molecules, whose runs had their own cutoff and k-meshes, with no correction. The electrons' responses are plain r²SCAN's. The spectrum is of independent electrons on a finer mesh, with the empty bands raised by HSE06's shift. Tauc's line is fitted where α is 100,000 to 400,000 per cm. The index is at 1550 nm, from that spectrum alone. The index leaves out the defects' absorption, below the Tauc gap or under 0.25 eV in r²SCAN. A nearly gapless cell's index can be a fifth from the others'.", "check_against_measurements": {"summary": "Against measurements on chalcogenide films and glasses, this method's mean error, and its root-mean-square error in a change, were: density 3% low and 4% (32 cases, and 1 with no value); Young's modulus 14% low and 20% (32 cases); index 7% high and 11% (18 cases); dielectric constant κ 4% high and 24% (8 cases, and 2 with no value); Tauc gap 22% low and 29% (27 cases). Over amorphous materials of all sorts, they were 1% high and 2% for 50 bond lengths, and 1% high and 13% for 53 coordination numbers. Between like materials the Tauc gap did no better than predicting no change. There were too few cases to judge dielectric constant κ. No formation energy or thermal conductivity was compared.", "properties": {"density": {"bar": "met", "least_change_taken_as_resolved": "10%"}, "Young's modulus": {"bar": "missed, with an error in a change of 20%, against a bar of 13% and 44% for predicting no change", "least_change_taken_as_resolved": "22%"}, "refractive index": {"bar": "missed, with an error in a change of 11%, against a bar of 3.5% and 22% for predicting no change", "least_change_taken_as_resolved": "13%"}, "mean bond length": {"bar": "missed, with an error in a change of 2.7% among films, against a bar of 2% and 22% for predicting no change", "least_change_taken_as_resolved": "4%"}, "mean coordination number": {"bar": "missed, with an error in a change of 13% (15% among films), against a bar of 10% and 69% for predicting no change", "least_change_taken_as_resolved": "17%"}}, "failed": {"Tauc gap, between like materials": "an error in a change of 29%, against a bar of 9% and 24% for predicting no change"}}, "remarks": ["Tauc's line is fitted to the cells' mean r²SCAN spectrum of independent electrons, raised by that much, where α is 100,000 to 400,000 cm⁻¹."], "density_g_per_cm3": {"mean": 4.416, "standard_error": 0.018, "cells": 6}, "youngs_modulus_gpa": {"mean": 15.192, "standard_error": 0.791, "cells": 6}, "refractive_index": {"mean": 2.835, "standard_error": 0.031, "cells": 4}, "static_dielectric_constant": {"mean": 10.781, "standard_error": 1.397, "cells": 2}, "tauc_gap_ev": {"mean": 1.575, "standard_error": 0.053, "cells": 4}, "mean_coordination": {"mean": 2.356, "standard_error": 0.007, "cells": 6}, "mean_bond_length_angstrom": {"mean": 2.42, "standard_error": 0.001, "cells": 6}, "formation_energy_ev_per_atom": {"mean": -0.028, "standard_error": 0.002, "cells": 6}, "reuss_lower_bound_on_youngs_modulus_gpa": 12.888, "neighbours": {"As": {"As": {"number": 0.029, "median_distance_angstrom": 2.53}, "Se": {"number": 2.995, "median_distance_angstrom": 2.428}}, "Se": {"As": {"number": 1.61, "median_distance_angstrom": 2.428}, "Se": {"number": 0.388, "median_distance_angstrom": 2.355}}}, "spectrum": {"note": "Near and below the gap it includes the defect states that so fast a quench leaves.", "photon_energy_ev": [0.6, 1.1, 1.6, 2.1, 2.6, 3.1, 3.6, 4.1, 4.6], "epsilon_2": [5.269, 0.967, 0.445, 1.956, 5.303, 8.015, 9.615, 10.032, 9.81]}, "notes_on_the_results": {"remarks": ["Cell 1 gave no response to a field. Its gap in r²SCAN is under 0.25 eV, which is too narrow for a finite field.", "Cell 3 gave no response to a field. Its gap in r²SCAN is under 0.25 eV, which is too narrow for a finite field.", "HSE06's highest filled and lowest empty levels at Γ, which may be a defect's, lie 0.24, 1.48, 0.34, 2.00 eV apart in the cells. It puts the six levels on each side of the gap 0.50 eV further apart, on average, than r²SCAN does.", "The cells' own indices are 2.860, 2.892, 2.840, 2.746, and those cells' mean density is 4.412 g/cm³."]}, "run_times": ["melt and quench on a learned NEP in LAMMPS, and an anneal on PET-MAD-S 1.6, 6 runs (97 to 102 atoms): 726 to 1,406 s each on 4 vCPUs (AMD EPYC, Intel Xeon).", "r²SCAN+rVV10 relaxation in VASP, 6 runs (97 to 102 atoms): 519 to 3,301 s each on 16 vCPUs (AMD EPYC, Intel Xeon).", "r²SCAN response to a field in VASP, with no result, 2 runs: 69 to 143 s each on 16 vCPUs (AMD EPYC).", "r²SCAN+rVV10 elastic constants in VASP, 6 runs (97 to 102 atoms): 604 to 1,241 s each on 16 vCPUs (AMD EPYC, Intel Xeon).", "HSE06 levels in VASP, 4 runs (97 to 102 atoms): 183 to 275 s each on 16 vCPUs (AMD EPYC, Intel Xeon).", "r²SCAN optical spectrum in VASP, 4 runs (97 to 102 atoms): 538 to 1,043 s each on 16 vCPUs (AMD EPYC, Intel Xeon).", "r²SCAN response to a field in VASP, 2 runs (98 atoms): 1,313 to 2,313 s each on 16 vCPUs (AMD EPYC, Intel Xeon).", "r²SCAN+rVV10 force constants in VASP, 2 runs (98 atoms): 422 to 572 s each on 16 vCPUs (AMD EPYC, Intel Xeon)."]}